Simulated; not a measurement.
{"step": "N2H4* → 2 NH2*", "covered_by": "PF3*, 4 in the cell, or 3.6 a nm²", "face": "Mo(110)", "about": "Part of a network of reactions for the thermal atomic layer deposition of Mo on itself. The slab was cut from the crystal at rev-vdW-DF2's lattice (a = 3.149 Å), and is 6.7 Å thick, with its lowest 50% of atoms held. In rev-vdW-DF2's tests of this slab with Cl, CO and an adatom, a finer k-mesh than the energies' moved an energy of adsorption by up to 0.03 eV (1.5%), a wider cell (where the site was the same) by 0.02 eV (0.8%), and more held layers by 0.02 eV (0.9%), where the percentages are of those energies' mean size. ", "method": "Plane-wave PAW DFT in our DFT code. rev-vdW-DF2 made the structures and vibrations, from starts that learned potentials proposed, and r²SCAN+rVV10, optB88-vdW and RPBE are single points on those structures. optB88-vdW is close kin to rev-vdW-DF2, so their agreement shows little. RPBE has no dispersion, so it binds large fragments too weakly, to the slab and to each other. A star marks what is adsorbed. Energies are electronic, with no zero-point energy unless they say so. PET-MAD ran with D3 dispersion. The slab is Mo64, with its lowest 32 atoms held, in a cell of 1.12 nm² by 22.5 Å, with a dipole correction. Its k-mesh is 2×2 shifted for structures and 3×3 for energies, which are extrapolated from a Gaussian smearing of 0.2 eV. Each energy had a search for lower electronic states. rev-vdW-DF2's also tested for a magnet, and the other methods have spin only where it found one. In a bond or a structure the slab's atoms are marked (s) and the layer's (l), and z is from the slab's highest atom under the layer alone. Atoms count as bonded within 1.22 times the sum of their covalent radii plus 0.1 Å, and hollows of different stacking aren't told apart. Wavenumbers are with the slab held still, so by the reduced mass the stretch of a bond to one of its atoms is too low, by up to about half where that atom is much the lighter. The layer is held still too, so the stretch of a heavy atom's bond to one of its light atoms can be several times too low. The layer's copies are spectators, and whatever the equation names is added to them. Every structure has that same count, which stay whole on the slab but are arranged anew, and its energy is taken against the layer alone, as its own search arranged it, which needn't be the lowest way. What is added can squeeze the spectators into the rest of a small cell, which can cost more than on a wide face at this coverage. Only a metal atom that is added, bare or in a complex, may bond to spectators, and not if one of its ligands is their like. Any other bond to one counts as another species, and so as another step. Whether such a layer would form, or last at a process's temperature, isn't tested here. Each reactant and product is at its lowest found, in a cell of its own with the whole layer.", "the_layer_alone_in_rev-vdW-DF2": {"copies_by_their_bonds": {"P to 2 Mo": 4}}, "search": "The learned potential PET-MAD began 18 scans and 40 guesses with the bonds half made, tried tops in 112 further arrangements of the spectators, and refined the lowest. DFT tried 3 of its lowest paths, and a lower one may exist. Moves between sites, of the spectators too, are taken to be faster than the step.", "known_errors": ["Against 15 barriers of small molecules on Ru, Rh, Ir and NiAl, derived from measurements (three are those of functionals that match molecular beams, one of them RPBE), the mean absolute error was 0.41 eV (46% of the mean size) in rev-vdW-DF2, 0.50 (55%) in r²SCAN+rVV10, 0.35 (39%) in optB88-vdW and 0.16 (18%) in RPBE. On average rev-vdW-DF2 put the 7 from the gas 0.56 eV (77%) too low, the 5 splittings on the surface 0.29 eV (31%) too low and the 3 recombinations 0.28 eV (22%) too high. In rev-vdW-DF2, 29 differences between them of over 0.2 eV (0.87 on average) were 58% off, and 86% had the right sign. So rev-vdW-DF2 missed our pass mark (0.2 eV and 25%, with differences under 50% off and 85% right in sign). RPBE met it. Trends between faces are barely tested. No measured case had a halogen, a precursor or a large ligand, or was on Mo or a silicide.", "That check is of clean faces. Among spectators only two values were checked, water's binding among O on Ru and CO's barrier to burning among O on Rh (with 0.44 of a layer, against the measured 0.5), and the mean absolute error was 0.18 eV (20% of the mean size) in rev-vdW-DF2, 0.33 (37%) in r²SCAN+rVV10, 0.18 (21%) in optB88-vdW and 0.27 (30%) in RPBE. These are too few for a pass.", "A lower arrangement may exist. A fragment that is no step's reactant has seldom had such a start.", "Of 161 random states and tops on covered faces, a search twice as long from another seed found one lower by over 0.1 eV for 29 (18%), by 1.12 eV at most, and only a higher one for 25. It found one for 1 of the 2 that had none.", "In 14 random cases with no spin in the narrower cells, VASP's r²SCAN+rVV10 gave the saddles' heights over their two ends within 0.008 eV of this program's on average (1.0% of their mean size), and 0.04 eV at worst."], "outcome": "The top is a saddle that was converged on DFT's forces, with a negative curvature along its mode. DFT relaxations from its two sides gave the structures before and after it. Those could stop at 0.05 eV/Å, so either may be a shelf and no true minimum.", "top_above_the_reactants_eV": {"covered": {"rev-vdW-DF2": 0.42, "r²SCAN+rVV10": 0.6, "optB88-vdW": 0.34, "RPBE": 0.39, "range": "0.26 eV, 59% of their mean size (0.26 eV without RPBE)"}, "clean": {"rev-vdW-DF2": 0.28, "r²SCAN+rVV10": 0.39, "optB88-vdW": 0.24, "RPBE": 0.27}}, "top_above_the_free_molecule_eV": {"covered": {"rev-vdW-DF2": -1.97, "r²SCAN+rVV10": -1.93, "optB88-vdW": -2.03, "RPBE": -0.96, "range": "1.07 eV, 62% of their mean size (0.10 eV without RPBE)", "signs": "agree"}, "clean": {"rev-vdW-DF2": -1.45, "r²SCAN+rVV10": -1.49, "optB88-vdW": -1.47, "RPBE": -0.64}}, "top_above_the_products_eV": {"covered": {"rev-vdW-DF2": 2.72, "r²SCAN+rVV10": 2.85, "optB88-vdW": 2.73, "RPBE": 2.97, "range": "0.25 eV, 9% of their mean size (0.13 eV without RPBE)"}, "clean": {"rev-vdW-DF2": 2.93, "r²SCAN+rVV10": 3.17, "optB88-vdW": 2.94, "RPBE": 2.84}}, "reaction_energy_eV": {"covered": {"rev-vdW-DF2": -2.3, "r²SCAN+rVV10": -2.26, "optB88-vdW": -2.39, "RPBE": -2.58, "range": "0.32 eV, 13% of their mean size (0.13 eV without RPBE)", "signs": "agree"}, "clean": {"rev-vdW-DF2": -2.65, "r²SCAN+rVV10": -2.78, "optB88-vdW": -2.7, "RPBE": -2.57}}, "rise_of_the_top_from_the_clean_face_eV": {"rev-vdW-DF2": -0.52, "r²SCAN+rVV10": -0.45, "optB88-vdW": -0.55, "RPBE": -0.32, "range": "0.23 eV, 50% of their mean size (0.10 eV without RPBE)", "signs": "agree"}, "rates": {"about": "By transition-state theory, at kT/h over the highest in free energy of the top and the two sides, with no tunnelling, diffusion or count of equivalent paths. Where two fragments meet, a constant is per site, and is to be multiplied by both coverages. The adsorbate's atoms vibrate harmonically on a rigid slab, with imaginary modes and those under 50 cm⁻¹ raised to that, which understates the entropy of what is loosely bound. They leave out the layer's own vibrations and the entropy of its arrangements.", "°C": [200, 300, 400], "forward": {"rev-vdW-DF2_zero_point_change_to_the_top_eV": -0.12, "rev-vdW-DF2_prefactor_over_the_top_at_300_°C_per_s": "1.2e+13", "log10_rate_constant_per_s": {"rev-vdW-DF2": [9.8, 10.5, 10.9], "r²SCAN+rVV10": [7.9, 8.9, 9.6], "optB88-vdW": [10.7, 11.2, 11.5], "RPBE": [10.1, 10.7, 11.1], "range": [2.8, 2.3, 1.9], "range_without_RPBE": [2.8, 2.3, 1.9]}}, "backward": {"rev-vdW-DF2_zero_point_change_to_the_top_eV": -0.01, "rev-vdW-DF2_prefactor_over_the_top_at_300_°C_per_s": "1.3e+13", "log10_rate_constant_per_s": {"rev-vdW-DF2": [-15.8, -10.8, -7.2], "r²SCAN+rVV10": [-17.3, -11.9, -8.2], "optB88-vdW": [-15.9, -10.8, -7.2], "RPBE": [-18.5, -13.0, -9.1], "range": [2.7, 2.2, 1.9], "range_without_RPBE": [1.5, 1.1, 1.0]}}, "from_the_gas": {"about": "Of an ideal gas that is trapped at every collision, and then either leaves or takes this step, on 15 sites a nm². It assumes a free way to where the path begins, which may be a ready hole in the layer, so the real chance may be orders of magnitude lower.", "collisions_per_site_and_s_at_10_Pa": [14000.0, 13000.0, 12000.0], "log10_chance_per_collision_if_the_way_in_is_free": {"rev-vdW-DF2": [0.0, 0.0, 0.0], "r²SCAN+rVV10": [0.0, 0.0, 0.0], "optB88-vdW": [0.0, 0.0, 0.0], "RPBE": [0.0, 0.0, 0.0], "range": [0.0, 0.0, 0.0], "range_without_RPBE": [0.0, 0.0, 0.0]}}}, "in_rev-vdW-DF2": {"apart": {"N2H4*": "N to 1 Mo (×2)", "NH2*": "N to 2 Mo"}, "along_the_path": {"before": {"eV_against_the_top_on_the_structures_mesh": -0.4, "parting_N1–N4_Å": 1.48, "bonded": "N to 1 Mo (×2)"}, "top": {"eV_against_the_top_on_the_structures_mesh": 0.0, "parting_N1–N4_Å": 1.85, "bonded": "N to 1 Mo (×2)"}, "after": {"eV_against_the_top_on_the_structures_mesh": -2.76, "parting_N1–N4_Å": 4.66, "bonded": "N to 2 Mo (×2)"}}, "at_the_top": {"bonds_to_the_slab_Å": {"N1–Mo(s)": [2.13], "N4–Mo(s)": [2.13]}, "own_bonds_Å": {"N1–H2": 1.03, "N1–H3": 1.03, "N4–H5": 1.03, "N4–H6": 1.03}, "bader_charge_e": -0.11, "bader_charges_e": {"N1": -0.87, "H2": 0.41, "H3": 0.4, "N4": -0.87, "H5": 0.42, "H6": 0.4}, "work_function_eV": {"the_layer_alone": 5.43, "with_it": 5.09}, "wavenumbers_cm-1": "538i 143 175 191 415 419 567 570 823 875 919 942 1462 1496 3319 3326 3418 3421", "to_the_nearest_spectators_Å": ["H5–F(l) 2.10", "H3–F(l) 2.23", "H6–F(l) 2.31"], "structure_Å": "N1 0.00 0.00 2.14; H2 0.87 0.15 2.67; H3 -0.67 -0.51 2.72; N4 -0.69 1.71 2.13; H5 -0.05 2.24 2.74; H6 -1.57 1.56 2.63; Mo(s) 0.17 -0.44 0.06; Mo(s) -0.78 2.17 0.04; F(l) 0.32 4.23 3.32; F(l) -2.85 -0.63 2.29; F(l) -3.61 2.64 2.62"}}, "doubts": ["The barrier to getting through the layer from the gas has no estimate here, and may be what limits this step."], "run_times": ["a search for a fragment's layers with the learned potential PET-MAD (100 atoms): 1,724 s on 16 vCPUs (AMD EPYC).", "anneals by molecular dynamics, and relaxations with a learned potential, and not DFT (80 atoms): 136 s on one shared H100.", "relaxations with a learned potential, and not DFT (80 atoms): 2 s on one shared H100.", "rev-vdW-DF2 relaxation of a slab in our DFT code, 4 runs (80 atoms): 126 to 213 s each on 16 vCPUs (AMD EPYC).", "rev-vdW-DF2 single point on a slab in our DFT code, with a search for lower electronic states, 3 runs (80 to 86 atoms): 33 to 265 s each on 16 vCPUs (AMD EPYC).", "a search for a fragment's poses with the learned potential PET-MAD (70 atoms): 176 s on 16 vCPUs (AMD EPYC).", "a search for a step's saddles with the learned potential PET-MAD, 2 runs (70 to 86 atoms): 758 to 1,130 s each on 16 vCPUs (AMD EPYC).", "a search for a fragment's poses among spectators with the learned potential PET-MAD (86 atoms): 567 s on 16 vCPUs (Intel Xeon).", "rev-vdW-DF2 search for a saddle and its ends in our DFT code, with the learned potential PET-MAD choosing the steps (86 atoms): 900 s on 16 vCPUs (AMD EPYC).", "r²SCAN+rVV10 single point on a slab in our DFT code, with a search for lower electronic states, 2 runs (80 to 86 atoms): 118 to 171 s each on 16 vCPUs (AMD EPYC).", "optB88-vdW single point on a slab in our DFT code, with a search for lower electronic states, 2 runs (80 to 86 atoms): 39 to 49 s each on 16 vCPUs (AMD EPYC).", "RPBE single point on a slab in our DFT code, with a search for lower electronic states, 2 runs (80 to 86 atoms): 34 to 49 s each on 16 vCPUs (AMD EPYC).", "rev-vdW-DF2 force constants of an adsorbate by finite differences in our DFT code (86 atoms): 720 s on 16 vCPUs (AMD EPYC)."]}